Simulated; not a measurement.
{"material": "amorphous La₀.₆Ta₀.₄O₁.₉ on monolayer MoS₂", "family": "amorphous insulators on monolayer channels", "design": {"channel": "MoS2", "host": "La", "guest": "Ta", "share": 0.4, "nitrogen": 0}, "what": "one periodic stack of amorphous La₀.₆Ta₀.₄O₁.₉ and monolayer MoS₂, with two interfaces", "formula": "La22Mo12Ta14H8O72S24", "method": "A stack is periodic, with one perfect trigonal prismatic sheet of 12 formula units between the two faces of a film of the insulator. The film was melted and quenched alone by the learned potential PET-MAD, with every mass set to 25 u, and four hydrogens on each face, which extra anions balance (two H₂O in an oxide). Restraints kept it within 21 Å, the anions apart, and each hydrogen on an anion near its face. That potential, with D3's dispersion, laid the sheet on the film and set the stack's height. Then r²SCAN+rVV10 relaxed its atoms for up to about eight steps at Γ, and r²SCAN at one other k-point lined up the sheet and the film's middle by the potentials at their atoms. The insulator's edges are medians over 6 cells of the glass alone, which PET-MAD quenched and r²SCAN relaxed. They are from PBE0 with 1/ε∞ of exact exchange, in one snapshot of PET-MAD's zero-point and 300 K vibrations. The sheet is cut from the 2H crystal, as r²SCAN+rVV10 relaxes that. Its edges are the free sheet's in HSE06, each moved as spin–orbit coupling moves r²SCAN's. The code is our DFT code, but for the crystal, the spin–orbit shifts and the glass's ε∞, which are VASP's.", "check_against_measurements": {"summary": "This method failed its check, against 20 barriers for holes by photoemission on MoS₂ and WS₂ of one or more layers. A change of insulator was 1.31 eV off (root mean square), where 0.5 was allowed and predicting no change gives 1.28. The values were 1.0 eV off, and the worst, one each of TiO₂ and ZnO, 2.5 eV. Three changes of channel on silica were 0.95 eV off, against 0.57. Six conduction edges by internal photoemission were from 0.4 eV too low to 1.4 eV too high. These figures are from before hydrogen was tethered to the anions in the melt. The channel's gap, which the barrier for electrons subtracts, is unchecked, as are the density, the permittivity and the bonds.", "properties": {}}, "caveats": ["The barriers rest on the dipoles of the film's faces, which the potential and the assumed amount of hydrogen set, and the standard errors leave that out. The potential feels no long-range field, and nothing keeps a film unpolarised. So a stack's barriers are for the film's middle, between faces whose own can differ by 2 eV. An insulator that is grown on a sheet may meet it quite differently, and its screening of the sheet's gap isn't included.", "A stack has a gap if r²SCAN gives it over 0.3 eV at its one k-point. The others are averaged in, and the mean is unsound if they are the majority.", "By our own rule, a cell is partly crystallised if its cations' strongest Bragg peak is over half a perfect crystal's. Glassy ones have 0.15 to 0.4 of it, and some lie between.", "The hybrid's gaps of these glasses can miss those of real films by about 2 eV either way. Silica's is 9.9 eV against a measured 8.9 (Afanas'ev and Stesmans, 2000).", "The quick quench leaves defects in some films, such as molecules of water, or silicon with under four anions."], "this_stack": {"electron_barrier_ev": 3.309, "hole_barrier_ev": 0.476, "r2scan_gap_at_one_k_point_ev": 1.584}, "mean_of_all_stacks": {"electron_barrier_ev": 3.2, "hole_barrier_ev": 0.585, "percent_with_a_gap": 100.0}, "partly_crystallised": false, "strongest_bragg_peak_of_the_cations": 0.312, "closest_pair_across_without_hydrogen": {"atoms": "S–O", "angstrom": 2.96}, "hydrogens_on_no_anion": 0, "oxygens_with_two_or_more_hydrogens": 1, "quench_ps": 14.7, "structure_from_learned_potential": {"lattice_angstrom": [[11.0, 0.0, 0.0], [-5.5, 9.526, 0.0], [0.0, 0.0, 25.952]], "sites_fractional": [["Mo", 0.1585, 0.6642, 0.0493], ["S", 0.823, 0.3294, 0.9888], ["S", 0.8243, 0.3299, 0.1083], ["Mo", 0.3228, 0.9947, 0.0488], ["S", 0.9927, 0.663, 0.9888], ["S", 0.991, 0.6646, 0.1086], ["Mo", 0.158, 0.1628, 0.0476], ["S", 0.8254, 0.8301, 0.9883], ["S", 0.8262, 0.8317, 0.1078], ["Mo", 0.3247, 0.4951, 0.049], ["S", 0.9908, 0.1637, 0.9874], ["S", 0.9901, 0.1624, 0.1071], ["Mo", 0.4907, 0.8311, 0.049], ["S", 0.1584, 0.4973, 0.9903], ["S", 0.1574, 0.4955, 0.1088], ["Mo", 0.4907, 0.3296, 0.0484], ["S", 0.1587, 0.9959, 0.9879], ["S", 0.157, 0.9966, 0.1081], ["Mo", 0.6595, 0.6641, 0.0485], ["S", 0.3262, 0.3312, 0.9881], ["S", 0.3243, 0.3289, 0.1085], ["Mo", 0.8244, 0.9967, 0.0477], ["S", 0.4913, 0.6643, 0.99], ["S", 0.492, 0.6639, 0.1085], ["Mo", 0.6571, 0.1617, 0.0487], ["S", 0.3247, 0.8296, 0.989], ["S", 0.3249, 0.8306, 0.1092], ["Mo", 0.825, 0.4971, 0.0486], ["S", 0.4889, 0.1602, 0.9894], ["S", 0.4906, 0.1628, 0.1084], ["Mo", 0.9925, 0.831, 0.048], ["S", 0.6583, 0.4968, 0.9892], ["S", 0.6581, 0.497, 0.1085], ["Mo", 0.9904, 0.3287, 0.0486], ["S", 0.6563, 0.9958, 0.9884], ["S", 0.6585, 0.9966, 0.1084], ["O", 0.0925, 0.1707, 0.361], ["La", 0.1497, 0.6161, 0.5308], ["O", 0.398, 0.1263, 0.6191], ["Ta", 0.4702, 0.681, 0.6235], ["O", 0.7369, 0.69, 0.4634], ["O", 0.212, 0.6484, 0.8772], ["O", 0.1075, 0.1458, 0.6899], ["O", 0.5863, 0.3049, 0.8879], ["O", 0.6559, 0.1307, 0.61], ["Ta", 0.2799, 0.1798, 0.6608], ["O", 0.6528, 0.6484, 0.883], ["O", 0.0048, 0.3961, 0.6678], ["O", 0.5585, 0.9798, 0.4894], ["O", 0.4483, 0.6431, 0.7786], ["O", 0.4351, 0.418, 0.8391], ["O", 0.4697, 0.8712, 0.6665], ["O", 0.8795, 0.818, 0.5591], ["O", 0.8361, 0.6444, 0.6987], ["Ta", 0.004, 0.2171, 0.4813], ["O", 0.0079, 0.7485, 0.384], ["La", 0.4914, 0.1115, 0.5428], ["O", 0.8076, 0.3828, 0.7274], ["La", 0.751, 0.5604, 0.5653], ["La", 0.0384, 0.5289, 0.376], ["La", 0.9427, 0.636, 0.7844], ["O", 0.932, 0.5988, 0.5026], ["La", 0.2241, 0.5677, 0.738], ["O", 0.2678, 0.3368, 0.2967], ["Ta", 0.9097, 0.5083, 0.6682], ["Ta", 0.4898, 0.986, 0.4208], ["O", 0.8109, 0.2046, 0.8413], ["La", 0.9129, 0.24, 0.7609], ["Ta", 0.8981, 0.6856, 0.4458], ["O", 0.5586, 0.3518, 0.514], ["La", 0.4206, 0.6282, 0.8693], ["O", 0.2034, 0.3924, 0.8746], ["O", 0.8147, 0.5023, 0.4115], ["O", 0.7907, 0.8997, 0.7701], ["O", 0.1428, 0.9949, 0.3017], ["O", 0.3767, 0.5508, 0.6766], ["La", 0.3599, 0.3926, 0.5252], ["O", 0.6882, 0.5084, 0.7902], ["Ta", 0.2831, 0.9758, 0.7793], ["O", 0.9565, 0.7978, 0.8611], ["O", 0.3135, 0.0398, 0.7079], ["O", 0.2234, 0.8834, 0.5509], ["O", 0.9532, 0.3518, 0.3262], ["O", 0.632, 0.138, 0.3869], ["Ta", 0.6699, 0.986, 0.6399], ["La", 0.0027, 0.419, 0.8817], ["O", 0.5286, 0.8147, 0.4119], ["O", 0.5057, 0.0797, 0.7817], ["O", 0.2986, 0.9376, 0.8591], ["O", 0.0293, 0.1333, 0.8328], ["O", 0.3725, 0.2453, 0.3711], ["O", 0.2237, 0.6468, 0.4434], ["O", 0.0472, 0.875, 0.4732], ["O", 0.3314, 0.8934, 0.3795], ["O", 0.9094, 0.0525, 0.2854], ["O", 0.9649, 0.3249, 0.4366], ["La", 0.8237, 0.9144, 0.8556], ["Ta", 0.2174, 0.2708, 0.8238], ["La", 0.5683, 0.5574, 0.725], ["O", 0.2643, 0.5104, 0.3705], ["O", 0.3002, 0.6723, 0.6009], ["O", 0.6278, 0.4637, 0.3285], ["O", 0.5299, 0.5729, 0.5859], ["Ta", 0.0984, 0.1256, 0.2832], ["O", 0.3006, 0.8109, 0.7688], ["La", 0.5868, 0.2157, 0.6939], ["O", 0.6364, 0.7742, 0.6735], ["O", 0.7107, 0.0826, 0.7081], ["O", 0.1114, 0.9649, 0.6244], ["Ta", 0.2694, 0.3352, 0.3803], ["O", 0.4354, 0.3196, 0.6984], ["La", 0.2382, 0.8414, 0.6449], ["O", 0.5854, 0.8812, 0.853], ["Ta", 0.625, 0.4743, 0.8581], ["O", 0.8443, 0.5323, 0.8743], ["O", 0.9915, 0.6135, 0.6045], ["O", 0.8736, 0.1373, 0.5355], ["La", 0.9198, 0.8957, 0.6966], ["O", 0.5978, 0.8571, 0.5813], ["O", 0.0799, 0.6544, 0.7037], ["La", 0.7169, 0.8891, 0.5015], ["O", 0.1887, 0.3449, 0.7649], ["O", 0.4096, 0.6246, 0.5], ["La", 0.0339, 0.245, 0.6115], ["O", 0.0867, 0.8805, 0.7647], ["Ta", 0.0732, 0.933, 0.5482], ["O", 0.4136, 0.0928, 0.4518], ["O", 0.1961, 0.2744, 0.4495], ["O", 0.1129, 0.113, 0.5316], ["O", 0.7286, 0.413, 0.6321], ["O", 0.1243, 0.3811, 0.5324], ["La", 0.8523, 0.1448, 0.3596], ["O", 0.8908, 0.0478, 0.4427], ["La", 0.5565, 0.8851, 0.7616], ["O", 0.8562, 0.0229, 0.6369], ["O", 0.284, 0.1414, 0.8104], ["La", 0.1839, 0.9829, 0.3921], ["O", 0.271, 0.2926, 0.6081], ["La", 0.5768, 0.099, 0.8682], ["La", 0.5829, 0.3449, 0.4196], ["O", 0.1424, 0.1621, 0.2118], ["O", 0.0276, 0.4704, 0.796], ["Ta", 0.3859, 0.6334, 0.4296], ["O", 0.4395, 0.4815, 0.4233], ["H", 0.5532, 0.4476, 0.3051], ["H", 0.7056, 0.5563, 0.3224], ["H", 0.0874, 0.1625, 0.183], ["H", 0.2501, 0.4063, 0.2815], ["H", 0.0566, 0.8607, 0.8621], ["H", 0.8919, 0.6324, 0.8845], ["H", 0.2742, 0.9928, 0.8812], ["H", 0.2312, 0.7447, 0.8742]]}, "structure_after_r2scan": {"lattice_angstrom": [[11.0, 0.0, 0.0], [-5.5, 9.526, 0.0], [0.0, 0.0, 25.952]], "sites_fractional": [["Mo", 0.1513, 0.6647, 0.0505], ["S", 0.8167, 0.331, 0.9893], ["S", 0.8169, 0.3307, 0.1097], ["Mo", 0.3168, 0.9966, 0.0503], ["S", 0.9861, 0.6648, 0.9896], ["S", 0.9839, 0.6651, 0.1101], ["Mo", 0.1517, 0.1644, 0.0491], ["S", 0.8178, 0.8303, 0.9889], ["S", 0.8181, 0.8317, 0.1095], ["Mo", 0.3177, 0.4958, 0.0501], ["S", 0.9844, 0.1646, 0.9885], ["S", 0.9832, 0.1632, 0.1086], ["Mo", 0.4833, 0.8309, 0.05], ["S", 0.1519, 0.4985, 0.9911], ["S", 0.1506, 0.4961, 0.1104], ["Mo", 0.4844, 0.3304, 0.0496], ["S", 0.1517, 0.9974, 0.989], ["S", 0.1501, 0.9979, 0.1098], ["Mo", 0.6519, 0.6643, 0.0496], ["S", 0.319, 0.3308, 0.9889], ["S", 0.3177, 0.3294, 0.1099], ["Mo", 0.817, 0.997, 0.0489], ["S", 0.4841, 0.664, 0.9905], ["S", 0.4846, 0.6638, 0.1099], ["Mo", 0.6503, 0.1637, 0.0495], ["S", 0.3167, 0.8305, 0.9899], ["S", 0.3178, 0.8309, 0.1107], ["Mo", 0.8181, 0.4981, 0.0496], ["S", 0.482, 0.1616, 0.9898], ["S", 0.4844, 0.164, 0.1101], ["Mo", 0.9847, 0.8315, 0.0493], ["S", 0.6513, 0.4974, 0.9899], ["S", 0.6512, 0.4976, 0.1099], ["Mo", 0.9835, 0.3305, 0.0498], ["S", 0.6493, 0.9968, 0.989], ["S", 0.6513, 0.9976, 0.1096], ["O", 0.0959, 0.1694, 0.3592], ["La", 0.1537, 0.616, 0.5293], ["O", 0.3982, 0.1233, 0.618], ["Ta", 0.4719, 0.6808, 0.6238], ["O", 0.7386, 0.6864, 0.4625], ["O", 0.2155, 0.6519, 0.8852], ["O", 0.1088, 0.1491, 0.6893], ["O", 0.6054, 0.3112, 0.8919], ["O", 0.6594, 0.1318, 0.6067], ["Ta", 0.2776, 0.1765, 0.6589], ["O", 0.6513, 0.6474, 0.8903], ["O", 0.9994, 0.3879, 0.6693], ["O", 0.5564, 0.9773, 0.4884], ["O", 0.4533, 0.6356, 0.779], ["O", 0.4367, 0.4085, 0.8479], ["O", 0.4712, 0.8692, 0.6638], ["O", 0.8803, 0.8157, 0.559], ["O", 0.841, 0.648, 0.6992], ["Ta", 0.0061, 0.2132, 0.4788], ["O", 0.013, 0.7494, 0.3828], ["La", 0.4899, 0.1104, 0.5411], ["O", 0.8035, 0.3822, 0.7284], ["La", 0.7518, 0.5578, 0.564], ["La", 0.0405, 0.5279, 0.375], ["La", 0.9424, 0.6349, 0.7839], ["O", 0.9367, 0.5998, 0.5011], ["La", 0.223, 0.5565, 0.739], ["O", 0.2727, 0.3381, 0.296], ["Ta", 0.9099, 0.5063, 0.6685], ["Ta", 0.4933, 0.9874, 0.4192], ["O", 0.8209, 0.1924, 0.8433], ["La", 0.905, 0.2319, 0.7567], ["Ta", 0.9017, 0.6859, 0.4445], ["O", 0.5611, 0.3529, 0.5132], ["La", 0.4249, 0.6309, 0.8683], ["O", 0.2122, 0.4025, 0.8789], ["O", 0.8191, 0.5018, 0.4102], ["O", 0.8181, 0.9522, 0.7703], ["O", 0.1484, 0.9962, 0.2986], ["O", 0.3796, 0.5515, 0.6778], ["La", 0.3614, 0.3946, 0.5241], ["O", 0.6891, 0.521, 0.7944], ["Ta", 0.2874, 0.9734, 0.7778], ["O", 0.9518, 0.8048, 0.8568], ["O", 0.3138, 0.0371, 0.7069], ["O", 0.2219, 0.8784, 0.5508], ["O", 0.9585, 0.3511, 0.324], ["O", 0.6369, 0.139, 0.3855], ["Ta", 0.6724, 0.9873, 0.6371], ["La", 0.0072, 0.417, 0.8805], ["O", 0.5338, 0.8169, 0.4104], ["O", 0.5093, 0.077, 0.7797], ["O", 0.3052, 0.9359, 0.8579], ["O", 0.0598, 0.1231, 0.8602], ["O", 0.3767, 0.247, 0.369], ["O", 0.227, 0.6477, 0.4416], ["O", 0.0489, 0.8754, 0.4723], ["O", 0.3357, 0.8942, 0.3775], ["O", 0.9123, 0.0519, 0.2832], ["O", 0.9673, 0.3218, 0.4341], ["La", 0.8288, 0.933, 0.8569], ["Ta", 0.225, 0.266, 0.8322], ["La", 0.5755, 0.5514, 0.7213], ["O", 0.2703, 0.5124, 0.3688], ["O", 0.3004, 0.6654, 0.6004], ["O", 0.6234, 0.4627, 0.327], ["O", 0.5319, 0.5721, 0.5866], ["Ta", 0.1015, 0.1269, 0.2831], ["O", 0.3035, 0.8064, 0.7666], ["La", 0.5839, 0.2113, 0.6902], ["O", 0.6408, 0.7764, 0.6757], ["O", 0.7052, 0.0809, 0.7053], ["O", 0.1135, 0.9663, 0.6247], ["Ta", 0.2738, 0.3368, 0.3794], ["O", 0.4329, 0.3162, 0.6969], ["La", 0.2371, 0.8362, 0.645], ["O", 0.5854, 0.8825, 0.852], ["Ta", 0.6323, 0.4794, 0.863], ["O", 0.8537, 0.5421, 0.8774], ["O", 0.9924, 0.6066, 0.6045], ["O", 0.8751, 0.1326, 0.5333], ["La", 0.924, 0.902, 0.6961], ["O", 0.6013, 0.8532, 0.5804], ["O", 0.0809, 0.6478, 0.7044], ["La", 0.7158, 0.8857, 0.4994], ["O", 0.1679, 0.3224, 0.7746], ["O", 0.4137, 0.6282, 0.4988], ["La", 0.0349, 0.2456, 0.6089], ["O", 0.0903, 0.8802, 0.7646], ["Ta", 0.0734, 0.9304, 0.5477], ["O", 0.4158, 0.0941, 0.4498], ["O", 0.1965, 0.267, 0.4477], ["O", 0.1138, 0.1108, 0.5314], ["O", 0.7254, 0.417, 0.6338], ["O", 0.1255, 0.3794, 0.5296], ["La", 0.854, 0.1439, 0.3581], ["O", 0.8914, 0.0447, 0.4398], ["La", 0.5571, 0.879, 0.7577], ["O", 0.8589, 0.0257, 0.6364], ["O", 0.2917, 0.1413, 0.8087], ["La", 0.1886, 0.9839, 0.3907], ["O", 0.2717, 0.2921, 0.6068], ["La", 0.5798, 0.1001, 0.8642], ["La", 0.5858, 0.3471, 0.4191], ["O", 0.1436, 0.1771, 0.2103], ["O", 0.0271, 0.4707, 0.797], ["Ta", 0.3897, 0.6356, 0.4281], ["O", 0.4388, 0.4789, 0.4238], ["H", 0.5474, 0.431, 0.3025], ["H", 0.7064, 0.5404, 0.312], ["H", 0.0667, 0.1683, 0.1899], ["H", 0.2571, 0.4094, 0.2811], ["H", 0.0438, 0.8812, 0.8467], ["H", 0.903, 0.6442, 0.8842], ["H", 0.2691, 0.9835, 0.8787], ["H", 0.2337, 0.7463, 0.8778]]}, "definitions": "The barrier for holes is the channel's valence edge less the insulator's, and that for electrons is the insulator's conduction edge less the channel's. By our own rule, the glass's valence edge passes over one filled level for every 20 anions, which in oxides usually puts it 0.2 to 0.7 eV under the highest, and with nitrogen can put it further. Its conduction edge passes over up to as many empty levels that are spread over fewer than ten atoms.", "run_times": ["r²SCAN and HSE06 on the channel in our DFT code, 2 runs (3 to 12 atoms): 8 to 30 s each on 16 vCPUs (AMD EPYC, Intel Xeon).", "melt, quench and vibrations of the glass with PET-MAD, 6 runs (93 atoms): 707 to 1,874 s each on 4 vCPUs (AMD EPYC, Intel Xeon).", "r²SCAN relaxation of the glass in our DFT code, 6 runs (93 atoms): 169 to 746 s each on 16 vCPUs (AMD EPYC, Intel Xeon).", "levels of the glass in our DFT code, once with HSE06 and twice with dielectric-dependent PBE0, 6 runs (93 atoms): 213 to 417 s each on 16 vCPUs (AMD EPYC, Intel Xeon).", "melt and quench of the film with PET-MAD, 16 runs (116 atoms): 1,809 to 2,712 s each on 4 vCPUs (AMD EPYC).", "relaxation of the sheet on the film with PET-MAD and D3, 16 runs (152 atoms): 348 to 884 s each on 4 vCPUs (AMD EPYC).", "r²SCAN+rVV10 relaxation of the stack in our DFT code, 16 runs (152 atoms): 69 to 183 s each on 16 vCPUs (AMD EPYC, Intel Xeon)."]}